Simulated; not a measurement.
{"formula": "Sc3GeSe2", "space_group": "Immm", "property": "Raman spectrum", "method": {"name": "harmonic modes at Γ, from force constants by perturbation theory in r²SCAN", "program": "The DFT code, with our own scripts for the modes and their symmetries", "known_error": "In our tests on 8 metals, half of 23 measured Raman lines were met within 2.1%, but three were 13 to 15% off."}, "notes": ["Only a few kinds of bond are examined in naming a mode's motion, so it may also stretch others.", "The lines' areas aren't calculated.", "The k-points can move a metal's low modes far: in our tests a denser mesh raised one by half in one metal, and made a large imaginary one real in another."], "caution": "Some of these results are doubtful; see the notes after them.", "structure": {"cell": {"a": 3.876, "b": 5.466, "c": 11.701}, "sites": [["Sc", "2a", 0, 0, 0], ["Sc", "4i", 0, 0, 0.3427], ["Ge", "2d", 0.5, 0, 0.5], ["Se", "4j", 0.5, 0, 0.169]], "relaxed_in": "r²SCAN", "starting_structure": "a calculated one from the Open Quantum Materials Database"}, "values": {"lines_allowed_by_symmetry": 6, "strongest_line_cm-1": null, "strongest_line_percent_of_area": null, "strongest_line_efficiency_1e-9_per_cm_per_sr": null, "total_efficiency_1e-9_per_cm_per_sr": null, "lines": [{"frequency_cm-1": 112, "symmetry": "B3g", "kinetic_energy_and_motion": "Se 60%, Sc 40%"}, {"frequency_cm-1": 144, "symmetry": "B2g", "kinetic_energy_and_motion": "Se 90%"}, {"frequency_cm-1": 160, "symmetry": "Ag", "kinetic_energy_and_motion": "Se 91%"}, {"frequency_cm-1": 188, "symmetry": "B2g", "kinetic_energy_and_motion": "Sc 90%"}, {"frequency_cm-1": 230, "symmetry": "Ag", "kinetic_energy_and_motion": "Sc 91%; stretches Sc–Se"}, {"frequency_cm-1": 231, "symmetry": "B3g", "kinetic_energy_and_motion": "Sc 60%, Se 40%; stretches Sc–Se"}], "optical_modes_by_where_symmetry_allows_them": {"Raman": "2Ag + 2B2g + 2B3g", "infrared": "3B1u + 3B2u + 3B3u"}}, "ground_state": {"method": "r²SCAN", "program": "dft", "energy_above_hull_meV_per_atom": 0, "magnetic_order": "none"}, "notes_on_the_results": {"notes": ["In r²SCAN the crystal has no gap, so any laser would be in resonance.", "A separate calculation of its harmonic spectrum, by frozen waves, found no imaginary mode at its own wavevectors."]}, "run_times": {"this_property": ["r²SCAN DFPT Γ-point phonons with their ground state (6 atoms, 960 k-points): 12 min on 16 vCPUs (Intel Xeon)."]}}